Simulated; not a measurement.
{"formula": "Sr8In2Al", "space_group": "Immm", "property": "optical response and colour of a metal", "method": {"name": "r²SCAN", "program": "dft", "known_error": "In our tests on 21 metals, its reflectance near 633 nm missed the measured one by 4 percentage points in the median, but by 19 to 28 in copper, TiN and AuAl₂, and in an earlier test by 38 in VN."}, "notes": ["The spectrum is that of independent particles, without local fields or spin–orbit coupling. The free electrons' damping isn't calculated, but taken as 0.1 eV. The transitions between bands are smeared by 0.1 eV, and their lifetimes, which would smooth peaks and dips, are left out.", "A reflectance is a flat surface's at normal incidence, and the colour is that of its mirror reflection in daylight. They and ε are means over polarisations. The film is free-standing and has that mean ε, and the sunlight is AM1.5G. The sphere is far smaller than the wavelength, and a value for a range is a mean over photon energy.", "The lowest plasmon is taken as the first energy at which ε₁ rises through zero with an ε₂ under 2, or under 5 if that zero is sharp. The strongest peak of energy loss can lie far higher. Over 8 eV ε₁ often grazes zero, so the plasmon can be many eV wide, and another zero could have counted. Its energy hasn't been tested against measurement."], "caution": "The crystal's structure or ground state is in some doubt; see the notes after the results.", "structure": {"cell": {"a": 5.889, "b": 8.131, "c": 18.301}, "sites": [["Sr", "4g", 0, 0.2574, 0], ["Sr", "4i", 0, 0, 0.1909], ["Sr", "8l", 0, 0.2352, 0.3595], ["In", "4j", 0.5, 0, 0.3155], ["Al", "2b", 0, 0.5, 0.5]], "relaxed_in": "r²SCAN", "starting_structure": "a calculated one from the Alexandria database"}, "values": {"unscreened_plasma_energy_of_free_electrons_eV": 1.48, "least_unscreened_plasma_energy_over_polarisations_eV": 1.13, "polarisation_of_plasmon_and_onset": "along b", "lowest_plasmon_eV": 9.31, "interband_onset_eV": null, "reflectance_percent": {"450 nm": 46, "550 nm": 52, "633 nm": 53, "650 nm": 54}, "permittivity_at_633_nm": {"ε1": -3.2, "ε2": 12}, "interband_ε2": {"0.5 eV": 32, "0.75 eV": 29, "1 eV": 26, "1.25 eV": 26, "1.5 eV": 23, "2 eV": 12, "3 eV": 6.9, "5 eV": 3.4}, "plasmonic_quality_−ε1/ε2_at_633_nm": 0.26, "colour_CIELAB": {"L*": 77, "a*": -1, "b*": 5, "C*": 5}, "sunlight_absorbed_by_an_opaque_piece_percent": 47, "daylight_through_a_10_nm_film_percent": 38, "width_of_hyperbolic_range_eV": 0.0, "absorption_of_a_small_sphere_in_water_um2_per_um3": {"400 to 700 nm": 29, "700 to 1350 nm": 6.0}, "mean_interband_ε2_from_800_to_2500_nm": 27}, "ground_state": {"method": "r²SCAN", "program": "dft", "energy_above_hull_meV_per_atom": 78, "magnetic_order": "none"}, "notes_on_the_results": {"notes": ["The free electrons' plasma energy is 1.48 eV (1.3 along a, 1.9 along b and 1.1 along c). The plasmon is given for light polarised along b, where the crystal conducts best. That polarisation's ε₁ first rises through zero at 0.31 eV, but with an ε₂ of 37 that is too damped to count as a plasmon. The lowest zero that is sharp, or has little loss, is the plasmon at 9.31 eV.", "For light polarised along b, the ε₂ of the transitions between bands is already over 1 at 0.3 eV, the lowest energy that is looked at, so no onset is given. A clear window, in which it stays under 1 just above the plasmon, is looked for only where the plasmon lies under 5 eV.", "At 633 nm, depending on the polarisation, it reflects 50% along a, 52% along b and 56% along c, a contrast of 6 points.", "The absorption of a small sphere of it in water has no strong, clear peak between 0.5 and 5 eV, but rises to 127 μm² per μm³ by 5 eV. The sphere's plasmon needs ε₁ near −3.5 and a small ε₂.", "From 1.34 eV to 1.61 eV, ε₁ is negative for one polarisation and positive for another. But to count as hyperbolic it has to be larger in size than ε₂ in both, and no such range is 0.05 eV wide. Within that stretch it comes nearest at 1.47 eV, where ε is 4.9 + 19i along a, 0.04 + 23i along b and −8.2 + 29i along c.", "The remaining notes are on the crystal's structure and ground state.", "The crystal's relaxation moved far from the starting structure."]}, "run_times": {"this_property": ["r²SCAN single point with independent-particle optics (11 atoms, 144 k-points, 211 bands, k·p interpolation between the k-points): 2.7 min on 4 vCPUs (AMD EPYC)."]}}